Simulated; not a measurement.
{"material": "amorphous Al₀.₅Ba₀.₅O₀.₇₆N₀.₃₃ on GaN", "family": "amorphous insulators on GaN and silicon carbide", "design": {"channel": "GaN", "host": "Ba", "guest": "Al", "share": 0.5, "nitrogen": 0.3}, "what": "one cell of amorphous Al₀.₅Ba₀.₅O₀.₇₆N₀.₃₃", "formula": "Al26Ba26N18O38", "method": "Quenched from the melt with the learned potential PET-MAD, which also gave the vibrations, and relaxed with its cell in r²SCAN (our DFT code). The gap with vibrations is from one snapshot, so its difference from the gap at rest is noisy. A gap is at Γ. It passes over one filled level for every 20 anions, and up to as many empty ones that are spread over fewer than ten atoms. The optical permittivity is from r²SCAN in VASP.", "check_against_measurements": {"summary": "Barriers for holes were compared with 18 photoemission values from three groups, mostly of simple oxides on GaN. A change of insulator within one group's values was 0.63 eV off, against 1.03 eV for predicting no change, but among the metal oxides alone it was hardly better than predicting no change. Barriers for electrons failed the same check (1.6 eV off, no better than no change), and oxynitrides, the interface's own dipole and the other properties are unchecked.", "properties": {"barrier for holes": {"bar": "missed, with an error in a change of 0.63 eV, where 0.5 was allowed and predicting no change gives 1.03", "least_change_taken_as_resolved": "0.65 eV"}}, "failed": {"barrier for electrons": "an error in a change of 1.63 eV, against a bar of 0.50 and 1.60 for predicting no change"}}, "known_limit": "Against 12 measured cases on GaN and SiC, ten of this method's conduction edges were within about 0.8 eV, as often high as low. MgO's was about 3 eV too low, and that of an oxide of Al and Ti 1.5 eV too high. So a change in the barrier for electrons between insulators was no better than predicting none.", "caveats": ["By our own rule, a cell is partly crystallised if its cations' strongest Bragg peak is over half a perfect crystal's. Glassy ones have 0.15 to 0.4 of it, and some lie between.", "The hybrid's gaps of these glasses can miss those of real films by about 2 eV either way. Silica's is 9.9 eV against a measured 8.9 (Afanas'ev and Stesmans, 2000), and MgO's barriers on GaN are 2.3 eV for holes and 0.1 for electrons, against a measured 1.2 and 2.8 (Supardan and colleagues, 2019)."], "quench_ps": 13.8, "partly_crystallised": false, "gap_ev": {"r2scan": 2.1, "hse06": 2.784, "dielectric_dependent_pbe0": 3.69, "dielectric_dependent_pbe0_with_vibrations": 3.561}, "cations": {"Al": {"anions_around": 3.885, "median_bond_angstrom": 1.814}, "Ba": {"anions_around": 5.5, "median_bond_angstrom": 2.777}}, "largest_force_left_ev_angstrom": 0.022, "structure_from_learned_potential": {"lattice_angstrom": [[12.566, 0.0, 0.0], [0.0, 12.566, 0.0], [0.0, 0.0, 12.566]], "sites_fractional": [["O", 0.7234, 0.2412, 0.7299], ["Al", 0.8902, 0.6275, 0.0619], ["O", 0.4364, 0.6573, 0.3879], ["O", 0.9918, 0.3733, 0.5145], ["Al", 0.4722, 0.5282, 0.3462], ["Al", 0.4444, 0.4485, 0.16], ["N", 0.3694, 0.4438, 0.2869], ["Ba", 0.8535, 0.2233, 0.521], ["Al", 0.2741, 0.118, 0.5716], ["O", 0.5134, 0.3339, 0.1197], ["O", 0.1593, 0.9289, 0.9626], ["Ba", 0.6966, 0.4329, 0.0442], ["Al", 0.0729, 0.4822, 0.4844], ["Ba", 0.679, 0.0102, 0.2465], ["O", 0.5668, 0.6554, 0.7977], ["O", 0.9082, 0.7479, 0.9855], ["Al", 0.6225, 0.382, 0.5374], ["Al", 0.6174, 0.157, 0.6893], ["N", 0.1603, 0.6594, 0.7841], ["N", 0.4166, 0.0766, 0.5929], ["O", 0.1848, 0.5995, 0.2471], ["O", 0.0796, 0.1774, 0.1455], ["Ba", 0.6806, 0.6886, 0.2723], ["O", 0.1374, 0.5268, 0.6092], ["N", 0.929, 0.2027, 0.3255], ["Al", 0.5118, 0.9672, 0.6238], ["Ba", 0.1657, 0.1237, 0.9003], ["Ba", 0.9498, 0.7914, 0.4713], ["N", 0.5129, 0.235, 0.773], ["O", 0.5149, 0.1354, 0.3445], ["N", 0.2473, 0.8967, 0.1875], ["O", 0.5362, 0.4566, 0.4497], ["O", 0.068, 0.9939, 0.3515], ["Al", 0.2667, 0.8997, 0.0465], ["Ba", 0.4887, 0.0496, 0.8888], ["Ba", 0.608, 0.307, 0.3042], ["Ba", 0.9975, 0.8884, 0.1061], ["N", 0.0101, 0.5885, 0.4099], ["O", 0.9516, 0.6207, 0.1872], ["O", 0.348, 0.5987, 0.6374], ["Ba", 0.8285, 0.5489, 0.5791], ["O", 0.9678, 0.6995, 0.6495], ["Al", 0.8789, 0.4905, 0.8563], ["Ba", 0.3845, 0.7525, 0.8027], ["O", 0.0586, 0.7843, 0.2854], ["N", 0.569, 0.2372, 0.5563], ["O", 0.5767, 0.986, 0.491], ["O", 0.7489, 0.6262, 0.0846], ["Ba", 0.1524, 0.526, 0.977], ["Al", 0.948, 0.3615, 0.9967], ["O", 0.7401, 0.3782, 0.4558], ["Ba", 0.9105, 0.4186, 0.2982], ["Al", 0.0524, 0.643, 0.28], ["Al", 0.1514, 0.2811, 0.0823], ["N", 0.5424, 0.0441, 0.0817], ["O", 0.9339, 0.9439, 0.6749], ["Al", 0.4967, 0.9086, 0.097], ["Ba", 0.704, 0.7462, 0.9319], ["O", 0.1622, 0.3784, 0.1851], ["Al", 0.9271, 0.0506, 0.3257], ["N", 0.933, 0.5088, 0.9916], ["O", 0.8818, 0.2908, 0.1038], ["Al", 0.1553, 0.8827, 0.2944], ["Ba", 0.7503, 0.9084, 0.5837], ["O", 0.9692, 0.5007, 0.7503], ["N", 0.6182, 0.0155, 0.7167], ["N", 0.6321, 0.4538, 0.6638], ["Al", 0.1631, 0.9963, 0.4598], ["Al", 0.0506, 0.6045, 0.7023], ["O", 0.2605, 0.0936, 0.4283], ["O", 0.6023, 0.4257, 0.8716], ["Al", 0.4274, 0.2126, 0.6578], ["O", 0.7415, 0.7164, 0.4895], ["O", 0.2156, 0.8703, 0.4237], ["Ba", 0.3436, 0.4121, 0.5291], ["Al", 0.9394, 0.1781, 0.1753], ["Al", 0.5196, 0.1179, 0.4819], ["Ba", 0.2432, 0.6755, 0.4759], ["Al", 0.2432, 0.5589, 0.7189], ["Al", 0.0263, 0.0421, 0.6682], ["Al", 0.6362, 0.5365, 0.7868], ["N", 0.5479, 0.8299, 0.2064], ["O", 0.2748, 0.2285, 0.0323], ["N", 0.8851, 0.0392, 0.1812], ["Ba", 0.371, 0.6917, 0.1667], ["Al", 0.2274, 0.4665, 0.2732], ["O", 0.8467, 0.9938, 0.424], ["N", 0.1468, 0.0391, 0.5963], ["Ba", 0.5482, 0.6611, 0.5741], ["N", 0.3972, 0.8636, 0.9955], ["N", 0.2889, 0.2497, 0.6335], ["O", 0.4622, 0.8391, 0.6338], ["Ba", 0.0976, 0.3321, 0.723], ["Al", 0.6193, 0.3394, 0.7599], ["Ba", 0.394, 0.1558, 0.1763], ["O", 0.7674, 0.5697, 0.8256], ["O", 0.0052, 0.1424, 0.7593], ["Ba", 0.0259, 0.8154, 0.8196], ["Ba", 0.1319, 0.2334, 0.349], ["O", 0.1809, 0.4364, 0.4059], ["O", 0.5536, 0.5268, 0.2273], ["Ba", 0.8353, 0.1553, 0.8698], ["Ba", 0.3979, 0.3648, 0.9165], ["Ba", 0.4249, 0.8998, 0.371], ["O", 0.2571, 0.4491, 0.7993], ["O", 0.8521, 0.3511, 0.8862], ["O", 0.3775, 0.5161, 0.0586], ["N", 0.0804, 0.3179, 0.9603]]}, "structure_after_r2scan": {"lattice_angstrom": [[12.46, 0.113, 0.309], [0.113, 13.096, 0.032], [0.309, 0.032, 12.058]], "sites_fractional": [["O", 0.7125, 0.2466, 0.7392], ["Al", 0.8751, 0.6321, 0.0639], ["O", 0.4787, 0.6753, 0.3774], ["O", 0.9901, 0.3725, 0.5203], ["Al", 0.4873, 0.5443, 0.3431], ["Al", 0.434, 0.4567, 0.1655], ["N", 0.3586, 0.5057, 0.2949], ["Ba", 0.8482, 0.2394, 0.5433], ["Al", 0.2785, 0.1188, 0.5554], ["O", 0.4883, 0.3346, 0.141], ["O", 0.1611, 0.9002, 0.9793], ["Ba", 0.6857, 0.4539, 0.0492], ["Al", 0.0683, 0.4806, 0.4878], ["Ba", 0.6841, 0.0198, 0.2286], ["O", 0.5618, 0.6488, 0.8031], ["O", 0.905, 0.7419, 0.9784], ["Al", 0.6201, 0.3867, 0.532], ["Al", 0.6117, 0.1651, 0.691], ["N", 0.158, 0.6557, 0.7911], ["N", 0.4211, 0.0832, 0.5835], ["O", 0.1372, 0.5561, 0.2105], ["O", 0.0826, 0.2044, 0.1683], ["Ba", 0.6966, 0.7138, 0.2816], ["O", 0.137, 0.5345, 0.604], ["N", 0.9194, 0.1696, 0.346], ["Al", 0.5185, 0.979, 0.6178], ["Ba", 0.0952, 0.0886, 0.981], ["Ba", 0.9597, 0.783, 0.4803], ["N", 0.4973, 0.242, 0.7668], ["O", 0.53, 0.1449, 0.3294], ["N", 0.2765, 0.8682, 0.1981], ["O", 0.5362, 0.4595, 0.4437], ["O", 0.0748, 0.9734, 0.3414], ["Al", 0.2777, 0.8829, 0.0512], ["Ba", 0.4436, 0.0666, 0.8844], ["Ba", 0.6216, 0.3059, 0.2899], ["Ba", 0.9788, 0.8532, 0.129], ["N", 0.9936, 0.578, 0.4141], ["O", 0.9232, 0.656, 0.1979], ["O", 0.346, 0.6148, 0.6236], ["Ba", 0.8256, 0.5548, 0.5921], ["O", 0.96, 0.6942, 0.668], ["Al", 0.8766, 0.4838, 0.8675], ["Ba", 0.3787, 0.7605, 0.7947], ["O", 0.0861, 0.7571, 0.2954], ["N", 0.5719, 0.2427, 0.5462], ["O", 0.5891, 0.997, 0.4763], ["O", 0.7326, 0.639, 0.0817], ["Ba", 0.1493, 0.5363, 0.9864], ["Al", 0.9496, 0.3664, 0.0144], ["O", 0.7444, 0.3851, 0.451], ["Ba", 0.8986, 0.424, 0.3087], ["Al", 0.0362, 0.6316, 0.2787], ["Al", 0.1687, 0.2818, 0.0833], ["N", 0.5342, 0.0553, 0.0667], ["O", 0.9443, 0.9423, 0.656], ["Al", 0.5065, 0.9213, 0.0818], ["Ba", 0.6966, 0.7482, 0.9207], ["O", 0.2341, 0.3534, 0.1827], ["Al", 0.9358, 0.0294, 0.3092], ["N", 0.9164, 0.5067, 0.0128], ["O", 0.8794, 0.2947, 0.1256], ["Al", 0.1679, 0.8635, 0.2988], ["Ba", 0.7549, 0.9176, 0.5679], ["O", 0.9742, 0.4971, 0.7605], ["N", 0.6184, 0.0293, 0.7108], ["N", 0.6244, 0.4519, 0.6645], ["Al", 0.1669, 0.9926, 0.453], ["Al", 0.0487, 0.602, 0.7121], ["O", 0.2676, 0.0814, 0.4082], ["O", 0.5848, 0.4216, 0.8797], ["Al", 0.4244, 0.2195, 0.6408], ["O", 0.7462, 0.7226, 0.5063], ["O", 0.2178, 0.865, 0.4366], ["Ba", 0.3396, 0.4214, 0.5287], ["Al", 0.9412, 0.1837, 0.1905], ["Al", 0.5305, 0.124, 0.471], ["Ba", 0.2566, 0.6656, 0.4448], ["Al", 0.2445, 0.5656, 0.7122], ["Al", 0.0275, 0.0423, 0.6747], ["Al", 0.6243, 0.5288, 0.7937], ["N", 0.5724, 0.8459, 0.1867], ["O", 0.2655, 0.1948, 0.0152], ["N", 0.9199, 0.0489, 0.1482], ["Ba", 0.4217, 0.6952, 0.1436], ["Al", 0.2251, 0.4637, 0.2654], ["O", 0.8513, 0.9306, 0.3577], ["N", 0.145, 0.0546, 0.5869], ["Ba", 0.5526, 0.6677, 0.5782], ["N", 0.4106, 0.8642, 0.9846], ["N", 0.2871, 0.2511, 0.6026], ["O", 0.4772, 0.853, 0.628], ["Ba", 0.1062, 0.324, 0.7463], ["Al", 0.604, 0.3412, 0.7622], ["Ba", 0.3839, 0.1621, 0.1869], ["O", 0.7576, 0.5504, 0.8348], ["O", 0.9954, 0.1227, 0.7851], ["Ba", 0.029, 0.8154, 0.8182], ["Ba", 0.1246, 0.2346, 0.3772], ["O", 0.1728, 0.4289, 0.4], ["O", 0.5606, 0.5202, 0.2159], ["Ba", 0.8113, 0.1644, 0.8949], ["Ba", 0.3798, 0.3606, 0.9223], ["Ba", 0.4327, 0.898, 0.371], ["O", 0.2668, 0.4498, 0.7761], ["O", 0.8644, 0.3484, 0.8965], ["O", 0.3842, 0.5203, 0.0508], ["N", 0.0904, 0.3409, 0.9774]]}, "run_times": ["r²SCAN and HSE06 on the channel's crystal in our DFT code (4 atoms): 11 s on 16 vCPUs (Intel Xeon).", "melt, quench and vibrations of the glass with PET-MAD, 6 runs (108 atoms): 1,152 to 2,392 s each on 4 vCPUs (AMD EPYC, Intel Xeon).", "r²SCAN relaxation of the glass in our DFT code, 6 runs (108 atoms): 239 to 1,113 s each on 16 vCPUs (AMD EPYC, Intel Xeon).", "levels of the glass in our DFT code, once with HSE06 and twice with dielectric-dependent PBE0, 6 runs (108 atoms): 240 to 511 s each on 16 vCPUs (AMD EPYC, Intel Xeon).", "melt and quench of the insulator on the channel with PET-MAD, 10 runs (293 atoms): 1,005 to 2,079 s each on 16 vCPUs (AMD EPYC, Intel Xeon).", "r²SCAN relaxation of the stack in our DFT code, 10 runs (383 atoms): 418 to 1,424 s each on 16 vCPUs (AMD EPYC, Intel Xeon)."]}